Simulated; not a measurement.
{"formula": "CaBi2ScO6", "space_group": "R3", "property": "electric field gradients and quadrupole couplings", "method": {"name": "r²SCAN", "program": "dft", "known_error": "In our tests on 74 crystals, none a known magnet or with a U, 83 quadrupole couplings lay typically 10% from the measured ones, but small ones can be far off, and in four salts with nearly degenerate d orbitals Fe's Mössbauer splittings were mostly 1.6 to 3 times too large."}, "notes": ["The gradients are for atoms at rest. Vzz is the tensor's principal value of largest size. A coupling is the size of eQVzz/h, for the isotope's tabulated quadrupole moment Q (Stone, IAEA, INDC(NDS)-0833, 2021, and for Bi arXiv:2503.19488). A site's number counts its element's sites in the structure's order. The gradients are calculated with harder PAW data than usual, which can change the gradients at elements other than Bi by about a tenth.", "Spin–orbit coupling is left out, which can move the gradients at and beside Bi. In our tests it moved some heavy elements' by next to nothing, and Bi's in Bi₂Se₃ by over half.", "The gradients are those of the magnetic state, whose order, uneven filling of the orbitals or slight distortion can give a site a gradient or an asymmetry that the structure's symmetry forbids. Where it makes a site's atoms differ, the largest is given. An NQR line leaves out the hyperfine field of that order, which would split it.", "The remaining notes are on the crystal's structure and ground state.", "r²SCAN can choose the wrong magnetic order, or give one to a crystal that really has none."], "caution": "The crystal's structure or ground state is in some doubt; see the notes after the results.", "structure": {"cell": {"a": 5.776, "c": 15.01}, "sites": [["Ca", "3a", 0, 0, 0], ["Bi", "3a", 0, 0, 0.2144], ["Bi", "3a", 0, 0, 0.7213], ["Sc", "3a", 0, 0, 0.5074], ["O", "9b", 0.0183, 0.3995, 0.7809], ["O", "9b", 0.0582, 0.6715, 0.2748]], "relaxed_in": "r²SCAN", "starting_structure": "a calculated one from the Alexandria database"}, "values": {"sites": {"Ca": {"Vzz_1e21_V_per_m2": 1.83, "asymmetry": 0.0, "isotope": "43Ca", "quadrupole_coupling_size_MHz": 1.81, "highest_NQR_line_MHz": 0.387}, "Bi1": {"Vzz_1e21_V_per_m2": -2.42, "asymmetry": 0.0, "Vzz_axis": "along c", "isotope": "209Bi", "quadrupole_coupling_size_MHz": 24.7, "highest_NQR_line_MHz": 4.11}, "Bi2": {"Vzz_1e21_V_per_m2": -11.6, "asymmetry": 0.0, "Vzz_axis": "along c", "isotope": "209Bi", "quadrupole_coupling_size_MHz": 118, "highest_NQR_line_MHz": 19.7}, "Sc": {"Vzz_1e21_V_per_m2": 2.04, "asymmetry": 0.0, "isotope": "45Sc", "quadrupole_coupling_size_MHz": 10.8, "highest_NQR_line_MHz": 2.32}, "O1": {"Vzz_1e21_V_per_m2": 5.55, "asymmetry": 0.5, "isotope": "17O", "quadrupole_coupling_size_MHz": 3.44, "highest_NQR_line_MHz": 0.987}, "O2": {"Vzz_1e21_V_per_m2": 7.64, "asymmetry": 0.35, "isotope": "17O", "quadrupole_coupling_size_MHz": 4.73, "highest_NQR_line_MHz": 1.39}}}, "ground_state": {"method": "r²SCAN", "program": "dft", "energy_above_hull_meV_per_atom": 92, "magnetic_order": "ferromagnetic", "kind_of_order_is_decided_in_this_method": false}, "notes_on_the_results": {"notes": ["By Löwdin's projections, Bi1's p orbital along the axis of Vzz holds 0.56 electrons, and the two across it 0.55 each on average; Bi2's p orbital along the axis of Vzz holds 0.56 electrons, and the two across it 0.53 each on average. These counts move charge from anions to cations, so they compare only between sites with like neighbours, and to about 0.03 electron. In our tests an imbalance of under 0.2 electron followed the gradient poorly.", "The remaining notes are on the crystal's structure and ground state.", "The magnetic order is undecided, since the lowest states are too close to rank with confidence.", "The gap depends on the order: in r²SCAN and on the same k-points, another state, with opposed spins and no net moment, has a gap that is 0.26 eV wider.", "In r²SCAN, a gap as narrow as this crystal's is often half the real one, or less.", "By the formula's charges, its Bi has a partly filled s shell, so in the real crystal those ions may split into two valences, and have no moments. In our tests the lowest forms of BaBiO₃, SrBiO₃ and BiO₂ had two Bi sites and no moments."]}, "run_times": {"this_property": ["r²SCAN single point with electric field gradients (10 atoms, 392 k-points, spin-polarised, 800 eV cutoff): 21 s on 16 vCPUs (AMD EPYC).", "r²SCAN single point (10 atoms, 392 k-points, spin-polarised): 12 s on 16 vCPUs (AMD EPYC).", "Together these used 8.8 vCPU-minutes."]}}